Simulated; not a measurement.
{"material": "amorphous Ga₀.₇Zr₀.₃O₁.₆₅ on Si", "family": "amorphous insulators on silicon, germanium and other cubic channels", "design": {"channel": "Si", "host": "Ga", "guest": "Zr", "share": 0.3, "nitrogen": 0}, "what": "one periodic stack of amorphous Ga₀.₇Zr₀.₃O₁.₆₅ and Si(001), with two interfaces", "formula": "Ga32Zr14O92Si88", "method": "A stack is periodic, with two abrupt interfaces on Si(001), and has no native oxide, interlayer, hydrogen or fixed charge. The insulator has just enough extra anions to take the electrons of the faces' cut bonds. The insulator was melted and quenched between the faces by the learned potential PET-MAD, with every mass set to 25 u, under restraints that keep the channel whole, its back bonds free of anions, the anions apart and the film unpolarised. Then r²SCAN relaxed it for up to about eight steps at one k-point, with the channel's inner planes held, and lined up the two sides by the potentials at their atoms. The insulator's edges are medians over 6 cells of the glass alone, which PET-MAD quenched and r²SCAN relaxed. They are from PBE0 with 1/ε∞ of exact exchange, in one snapshot of PET-MAD's zero-point and 300 K vibrations. The channel's edges are HSE06's at r²SCAN's lattice, with the valence edge raised as spin–orbit coupling raises r²SCAN's. The code is our DFT code, but for the channel's lattice and spin–orbit shift and the glass's ε∞, which are VASP's.", "check_against_measurements": {"summary": "This method failed its check, against internal photoemission from one group on 12 channels and photoemission from seven groups on silicon. Between channels, a change in the insulator's conduction edge over the channel's valence edge was 0.68 eV off (root mean square), where 0.5 was allowed and predicting no change gives 0.70. A change of insulator was 0.69 eV off for electrons, against 0.64, and 0.87 for holes, against 0.92. Without silica, both were about twice as far off as predicting no change. Against internal photoemission, the conduction edges of insulators other than silica lay 0.5 eV too low on silicon, on average, and 0.5 eV too high on germanium. Barriers for holes were 0.7 eV too high on average, and Al₂O₃'s and HfO₂'s on silicon 0.9 to 2.3 eV too high. Nine of the alloy channels weren't compared, SiGe among them. The channel's gap, which the barrier for electrons subtracts, is unchecked, as are the density, the permittivity and the bonds.", "properties": {}}, "caveats": ["The potential feels no long-range field, and it sets where the ions near the interface end up, and so the interface's dipole. Melting eight pairs again in r²SCAN moved their mean barriers by up to 0.7 eV, and the standard errors leave that out.", "A stack has a gap if r²SCAN gives it over 0.3 eV at its one k-point. The others are averaged in, and the mean is unsound if they are the majority.", "By our own rule, a cell is partly crystallised if its cations' strongest Bragg peak is over half a perfect crystal's. Glassy ones have 0.15 to 0.4 of it, and some lie between.", "The hybrid's gaps of these glasses can miss those of real films by about 2 eV either way. Silica's is 9.9 eV against a measured 8.9 (Afanas'ev and Stesmans, 2000)."], "this_stack": {"electron_barrier_ev": 0.554, "hole_barrier_ev": 3.633, "r2scan_gap_at_one_k_point_ev": 0.325}, "mean_of_all_stacks": {"electron_barrier_ev": 0.064, "hole_barrier_ev": 4.121, "percent_with_a_gap": 60.0}, "partly_crystallised": false, "strongest_bragg_peak_of_the_cations": 0.205, "mean_atom_of_the_channel_faces": {"bonds_to_insulator_anions": 2.125, "bonds_to_insulator_cations": 0.0, "bonds_along_the_face": 0.0, "share_with_under_four_bonds": 0.0}, "largest_force_left_ev_angstrom": 0.154, "quench_ps": 14.1, "structure_from_learned_potential": {"lattice_angstrom": [[10.88, 0.0, 0.0], [0.0, 10.88, 0.0], [0.0, 0.0, 31.81]], "sites_fractional": [["Si", 0.9498, 0.009, 0.4439], ["Si", 0.2657, 0.2661, 0.4186], ["Si", 0.0319, 0.5277, 0.4343], ["Si", 0.238, 0.7336, 0.4298], ["Si", 0.5189, 0.0352, 0.4277], ["Si", 0.7295, 0.2373, 0.4292], ["Si", 0.468, 0.4718, 0.4284], ["Si", 0.7773, 0.7728, 0.4322], ["Si", 0.1191, 0.3834, 0.3852], ["Si", 0.38, 0.1261, 0.3801], ["Si", 0.1347, 0.8781, 0.3886], ["Si", 0.3763, 0.6251, 0.3871], ["Si", 0.6245, 0.3804, 0.3875], ["Si", 0.8723, 0.128, 0.3877], ["Si", 0.6256, 0.8758, 0.3903], ["Si", 0.8813, 0.6275, 0.3898], ["Si", 0.9989, 0.2506, 0.3437], ["Si", 0.2503, 0.9991, 0.3416], ["Si", 0.9993, 0.7551, 0.3447], ["Si", 0.2504, 0.5027, 0.3423], ["Si", 0.5067, 0.2562, 0.3409], ["Si", 0.7487, 0.9995, 0.3439], ["Si", 0.5024, 0.752, 0.3448], ["Si", 0.7537, 0.5041, 0.3449], ["Si", 0.125, 0.125, 0.2993], ["Si", 0.375, 0.375, 0.2993], ["Si", 0.125, 0.625, 0.2993], ["Si", 0.375, 0.875, 0.2993], ["Si", 0.625, 0.125, 0.2993], ["Si", 0.875, 0.375, 0.2993], ["Si", 0.625, 0.625, 0.2993], ["Si", 0.875, 0.875, 0.2993], ["Si", 0.0, 0.0, 0.2565], ["Si", 0.25, 0.25, 0.2565], ["Si", 0.0, 0.5, 0.2565], ["Si", 0.25, 0.75, 0.2565], ["Si", 0.5, 0.0, 0.2565], ["Si", 0.75, 0.25, 0.2565], ["Si", 0.5, 0.5, 0.2565], ["Si", 0.75, 0.75, 0.2565], ["Si", 0.125, 0.375, 0.2138], ["Si", 0.375, 0.125, 0.2138], ["Si", 0.125, 0.875, 0.2138], ["Si", 0.375, 0.625, 0.2138], ["Si", 0.625, 0.375, 0.2138], ["Si", 0.875, 0.125, 0.2138], ["Si", 0.625, 0.875, 0.2138], ["Si", 0.875, 0.625, 0.2138], ["Si", 0.0, 0.25, 0.171], ["Si", 0.25, 0.0, 0.171], ["Si", 0.0, 0.75, 0.171], ["Si", 0.25, 0.5, 0.171], ["Si", 0.5, 0.25, 0.171], ["Si", 0.75, 0.0, 0.171], ["Si", 0.5, 0.75, 0.171], ["Si", 0.75, 0.5, 0.171], ["Si", 0.125, 0.125, 0.1283], ["Si", 0.375, 0.375, 0.1283], ["Si", 0.125, 0.625, 0.1283], ["Si", 0.375, 0.875, 0.1283], ["Si", 0.625, 0.125, 0.1283], ["Si", 0.875, 0.375, 0.1283], ["Si", 0.625, 0.625, 0.1283], ["Si", 0.875, 0.875, 0.1283], ["Si", 0.9922, 0.0055, 0.086], ["Si", 0.2466, 0.2551, 0.0867], ["Si", 0.9978, 0.4992, 0.0839], ["Si", 0.246, 0.7535, 0.0855], ["Si", 0.5029, 0.9976, 0.083], ["Si", 0.7496, 0.2491, 0.0847], ["Si", 0.4953, 0.5042, 0.0887], ["Si", 0.7507, 0.7491, 0.0816], ["Si", 0.1231, 0.3747, 0.0412], ["Si", 0.3756, 0.1347, 0.0457], ["Si", 0.1207, 0.884, 0.045], ["Si", 0.3728, 0.6259, 0.0455], ["Si", 0.6141, 0.3765, 0.048], ["Si", 0.8697, 0.1239, 0.0395], ["Si", 0.6233, 0.8708, 0.0359], ["Si", 0.869, 0.6086, 0.0364], ["Si", 0.0184, 0.2301, 0.9985], ["Si", 0.2291, 0.032, 0.0073], ["Si", 0.0124, 0.8011, 0.9882], ["Si", 0.2726, 0.4842, 0.0025], ["Si", 0.4774, 0.277, 0.0029], ["Si", 0.7725, 0.9763, 0.9935], ["Si", 0.5052, 0.7182, 0.9965], ["Si", 0.7072, 0.505, 0.0003], ["O", 0.9416, 0.0676, 0.4911], ["Zr", 0.4862, 0.1018, 0.5452], ["O", 0.3748, 0.3498, 0.8473], ["O", 0.0444, 0.6707, 0.8589], ["Zr", 0.0805, 0.5857, 0.914], ["O", 0.7338, 0.4196, 0.9606], ["O", 0.7485, 0.2339, 0.8936], ["O", 0.2755, 0.9503, 0.8755], ["Ga", 0.1255, 0.6389, 0.6979], ["O", 0.3473, 0.1228, 0.802], ["O", 0.6649, 0.1222, 0.5396], ["Zr", 0.757, 0.1781, 0.8275], ["O", 0.7883, 0.8654, 0.6521], ["O", 0.5417, 0.2214, 0.9626], ["O", 0.0812, 0.5497, 0.5786], ["Ga", 0.1993, 0.3675, 0.8484], ["O", 0.2747, 0.0946, 0.5332], ["Ga", 0.7522, 0.9821, 0.6929], ["O", 0.9892, 0.4736, 0.4791], ["O", 0.3679, 0.9853, 0.726], ["O", 0.3064, 0.1772, 0.6722], ["O", 0.497, 0.8137, 0.8677], ["O", 0.1021, 0.2656, 0.751], ["O", 0.0641, 0.4692, 0.6919], ["O", 0.5867, 0.1979, 0.8031], ["Ga", 0.3858, 0.7162, 0.6653], ["O", 0.1556, 0.4368, 0.8971], ["O", 0.4198, 0.8696, 0.6416], ["O", 0.6326, 0.503, 0.8304], ["Ga", 0.2428, 0.5228, 0.6002], ["O", 0.5977, 0.9343, 0.7104], ["Ga", 0.576, 0.7803, 0.7326], ["O", 0.099, 0.9742, 0.4343], ["O", 0.2929, 0.9578, 0.9691], ["O", 0.8642, 0.5641, 0.8005], ["O", 0.4498, 0.9212, 0.5513], ["O", 0.9707, 0.8222, 0.5907], ["Zr", 0.4862, 0.7698, 0.5792], ["O", 0.8905, 0.9682, 0.7278], ["O", 0.7797, 0.7192, 0.8576], ["O", 0.969, 0.2871, 0.955], ["O", 0.5181, 0.1704, 0.7191], ["O", 0.4, 0.4309, 0.5951], ["O", 0.8893, 0.8841, 0.9813], ["O", 0.2767, 0.821, 0.4701], ["O", 0.2521, 0.6755, 0.8865], ["O", 0.5003, 0.5129, 0.4762], ["O", 0.2013, 0.3915, 0.5359], ["O", 0.1255, 0.127, 0.9882], ["Ga", 0.9946, 0.8364, 0.7342], ["Ga", 0.3671, 0.5481, 0.7503], ["O", 0.5158, 0.9383, 0.797], ["O", 0.611, 0.6151, 0.9858], ["Ga", 0.8713, 0.1805, 0.6404], ["O", 0.847, 0.351, 0.6352], ["O", 0.1146, 0.4741, 0.8104], ["Ga", 0.6264, 0.1407, 0.923], ["O", 0.8455, 0.3546, 0.8322], ["Zr", 0.6494, 0.8452, 0.8367], ["Ga", 0.3731, 0.2829, 0.6264], ["Zr", 0.9658, 0.3783, 0.7857], ["O", 0.4433, 0.0293, 0.4736], ["O", 0.4409, 0.2868, 0.5271], ["Ga", 0.276, 0.2616, 0.5136], ["Zr", 0.7008, 0.5486, 0.7628], ["Ga", 0.5421, 0.4846, 0.6265], ["Ga", 0.4812, 0.3336, 0.7169], ["O", 0.2054, 0.6168, 0.7492], ["O", 0.578, 0.644, 0.5441], ["O", 0.7306, 0.7186, 0.4764], ["O", 0.1387, 0.6305, 0.446], ["Ga", 0.0406, 0.4418, 0.5316], ["Ga", 0.3854, 0.9052, 0.8351], ["Zr", 0.2612, 0.0018, 0.479], ["Ga", 0.8422, 0.3483, 0.9252], ["O", 0.9661, 0.6593, 0.9978], ["O", 0.7838, 0.2735, 0.4753], ["Ga", 0.2377, 0.9052, 0.748], ["O", 0.4276, 0.6994, 0.7218], ["O", 0.6358, 0.4349, 0.5809], ["Ga", 0.8044, 0.4419, 0.5852], ["Ga", 0.9794, 0.1197, 0.7352], ["O", 0.5386, 0.4664, 0.7481], ["Ga", 0.8314, 0.9146, 0.5956], ["O", 0.2146, 0.3662, 0.6311], ["O", 0.3663, 0.5762, 0.8092], ["O", 0.3543, 0.6338, 0.5659], ["O", 0.2193, 0.1935, 0.4624], ["O", 0.7552, 0.998, 0.8367], ["O", 0.0051, 0.1899, 0.6807], ["Ga", 0.8999, 0.4547, 0.6777], ["Zr", 0.8323, 0.178, 0.5259], ["O", 0.2432, 0.6295, 0.6529], ["Zr", 0.1888, 0.6602, 0.8135], ["O", 0.8824, 0.1944, 0.7768], ["O", 0.2398, 0.5601, 0.959], ["O", 0.7411, 0.1309, 0.6714], ["Ga", 0.7326, 0.7045, 0.5318], ["O", 0.6475, 0.7292, 0.783], ["O", 0.627, 0.1308, 0.4405], ["O", 0.7017, 0.832, 0.5698], ["O", 0.3634, 0.365, 0.4388], ["O", 0.5214, 0.6485, 0.6358], ["O", 0.8336, 0.4388, 0.7322], ["Zr", 0.4758, 0.489, 0.5367], ["Ga", 0.7896, 0.5182, 0.8546], ["Zr", 0.2775, 0.8414, 0.9227], ["O", 0.1073, 0.2345, 0.8343], ["O", 0.1483, 0.8251, 0.7079], ["O", 0.519, 0.1002, 0.8811], ["O", 0.8709, 0.0837, 0.5913], ["O", 0.0244, 0.7813, 0.7881], ["O", 0.4538, 0.1367, 0.6092], ["Ga", 0.8127, 0.7102, 0.6714], ["O", 0.0973, 0.7817, 0.9453], ["Ga", 0.9608, 0.6615, 0.5891], ["O", 0.8945, 0.5, 0.9005], ["Zr", 0.1706, 0.3068, 0.6897], ["O", 0.8432, 0.5895, 0.5542], ["Ga", 0.1818, 0.1559, 0.7916], ["Zr", 0.4419, 0.0423, 0.671], ["Ga", 0.4849, 0.0763, 0.7657], ["O", 0.6926, 0.6636, 0.7089], ["O", 0.8824, 0.8766, 0.4442], ["O", 0.4249, 0.7316, 0.9513], ["Ga", 0.4534, 0.2006, 0.8429], ["Ga", 0.4691, 0.5041, 0.8508], ["O", 0.377, 0.3828, 0.9882], ["O", 0.7128, 0.0214, 0.95], ["O", 0.9537, 0.6948, 0.7046], ["O", 0.3203, 0.3948, 0.7239], ["Ga", 0.9162, 0.7166, 0.8248], ["O", 0.1156, 0.0269, 0.7612], ["O", 0.908, 0.3389, 0.5523], ["O", 0.8599, 0.5831, 0.6368], ["O", 0.2758, 0.827, 0.7978], ["Ga", 0.3797, 0.5852, 0.9167], ["O", 0.5082, 0.3562, 0.6608]]}, "structure_after_r2scan": {"lattice_angstrom": [[10.88, 0.0, 0.0], [0.0, 10.88, 0.0], [0.0, 0.0, 31.81]], "sites_fractional": [["Si", 0.9541, 0.0073, 0.4407], ["Si", 0.2683, 0.2594, 0.4174], ["Si", 0.031, 0.5201, 0.4321], ["Si", 0.2366, 0.7271, 0.428], ["Si", 0.5191, 0.0296, 0.4243], ["Si", 0.7306, 0.2305, 0.4285], ["Si", 0.4706, 0.4661, 0.428], ["Si", 0.7785, 0.7708, 0.4305], ["Si", 0.1206, 0.3775, 0.3846], ["Si", 0.3824, 0.1242, 0.3777], ["Si", 0.1387, 0.8732, 0.3862], ["Si", 0.3784, 0.6204, 0.3867], ["Si", 0.6278, 0.3775, 0.3875], ["Si", 0.8727, 0.1265, 0.3858], ["Si", 0.6262, 0.8713, 0.3889], ["Si", 0.8814, 0.6241, 0.3891], ["Si", 0.9986, 0.2496, 0.3426], ["Si", 0.2503, 0.9986, 0.3404], ["Si", 0.9995, 0.753, 0.344], ["Si", 0.25, 0.5007, 0.3421], ["Si", 0.5084, 0.2571, 0.3402], ["Si", 0.748, 0.9977, 0.3432], ["Si", 0.5011, 0.7496, 0.3439], ["Si", 0.7533, 0.5031, 0.3442], ["Si", 0.125, 0.125, 0.2993], ["Si", 0.375, 0.375, 0.2993], ["Si", 0.125, 0.625, 0.2993], ["Si", 0.375, 0.875, 0.2993], ["Si", 0.625, 0.125, 0.2993], ["Si", 0.875, 0.375, 0.2993], ["Si", 0.625, 0.625, 0.2993], ["Si", 0.875, 0.875, 0.2993], ["Si", 0.0, 0.0, 0.2565], ["Si", 0.25, 0.25, 0.2565], ["Si", 0.0, 0.5, 0.2565], ["Si", 0.25, 0.75, 0.2565], ["Si", 0.5, 0.0, 0.2565], ["Si", 0.75, 0.25, 0.2565], ["Si", 0.5, 0.5, 0.2565], ["Si", 0.75, 0.75, 0.2565], ["Si", 0.125, 0.375, 0.2138], ["Si", 0.375, 0.125, 0.2138], ["Si", 0.125, 0.875, 0.2138], ["Si", 0.375, 0.625, 0.2138], ["Si", 0.625, 0.375, 0.2138], ["Si", 0.875, 0.125, 0.2138], ["Si", 0.625, 0.875, 0.2138], ["Si", 0.875, 0.625, 0.2138], ["Si", 0.0, 0.25, 0.171], ["Si", 0.25, 0.0, 0.171], ["Si", 0.0, 0.75, 0.171], ["Si", 0.25, 0.5, 0.171], ["Si", 0.5, 0.25, 0.171], ["Si", 0.75, 0.0, 0.171], ["Si", 0.5, 0.75, 0.171], ["Si", 0.75, 0.5, 0.171], ["Si", 0.125, 0.125, 0.1283], ["Si", 0.375, 0.375, 0.1283], ["Si", 0.125, 0.625, 0.1283], ["Si", 0.375, 0.875, 0.1283], ["Si", 0.625, 0.125, 0.1283], ["Si", 0.875, 0.375, 0.1283], ["Si", 0.625, 0.625, 0.1283], ["Si", 0.875, 0.875, 0.1283], ["Si", 0.9935, 0.0039, 0.0857], ["Si", 0.2501, 0.2527, 0.0868], ["Si", 0.9979, 0.4996, 0.0841], ["Si", 0.2471, 0.7525, 0.0853], ["Si", 0.5039, 0.9967, 0.083], ["Si", 0.75, 0.2484, 0.0844], ["Si", 0.4976, 0.5015, 0.0882], ["Si", 0.7524, 0.747, 0.0814], ["Si", 0.126, 0.375, 0.0427], ["Si", 0.3764, 0.131, 0.0446], ["Si", 0.12, 0.8802, 0.0443], ["Si", 0.3745, 0.6247, 0.0454], ["Si", 0.6142, 0.3726, 0.0463], ["Si", 0.8716, 0.1242, 0.0391], ["Si", 0.6244, 0.8689, 0.036], ["Si", 0.8693, 0.6067, 0.0361], ["Si", 0.0246, 0.2314, 0.0001], ["Si", 0.228, 0.0293, 0.007], ["Si", 0.0105, 0.7983, 0.9873], ["Si", 0.2737, 0.4828, 0.003], ["Si", 0.4752, 0.2743, 0.0013], ["Si", 0.7743, 0.9743, 0.9946], ["Si", 0.508, 0.7155, 0.9966], ["Si", 0.7082, 0.5039, 0.9998], ["O", 0.952, 0.0639, 0.488], ["Zr", 0.4942, 0.0899, 0.5459], ["O", 0.3793, 0.3417, 0.8473], ["O", 0.05, 0.6609, 0.8575], ["Zr", 0.0829, 0.5786, 0.9135], ["O", 0.7372, 0.4194, 0.9597], ["O", 0.7698, 0.2265, 0.898], ["O", 0.2984, 0.9414, 0.8752], ["Ga", 0.1289, 0.6193, 0.6956], ["O", 0.3536, 0.1205, 0.7988], ["O", 0.6719, 0.1093, 0.537], ["Zr", 0.7464, 0.1625, 0.8322], ["O", 0.8006, 0.8458, 0.6501], ["O", 0.528, 0.2224, 0.9579], ["O", 0.0945, 0.5402, 0.575], ["Ga", 0.203, 0.3549, 0.8482], ["O", 0.2823, 0.0806, 0.5316], ["Ga", 0.7563, 0.9612, 0.6911], ["O", 0.9922, 0.4633, 0.4767], ["O", 0.3696, 0.9671, 0.7251], ["O", 0.3063, 0.1591, 0.6703], ["O", 0.5064, 0.7845, 0.8639], ["O", 0.1037, 0.2518, 0.7511], ["O", 0.068, 0.4496, 0.6897], ["O", 0.5912, 0.188, 0.7964], ["Ga", 0.3911, 0.7006, 0.6637], ["O", 0.1626, 0.4341, 0.8953], ["O", 0.4208, 0.8553, 0.6397], ["O", 0.6312, 0.4931, 0.8318], ["Ga", 0.2513, 0.5078, 0.5993], ["O", 0.6011, 0.9133, 0.708], ["Ga", 0.5822, 0.7591, 0.73], ["O", 0.1012, 0.9675, 0.4301], ["O", 0.2916, 0.9591, 0.9677], ["O", 0.8648, 0.5486, 0.8008], ["O", 0.4604, 0.9099, 0.5501], ["O", 0.974, 0.8112, 0.581], ["Zr", 0.4978, 0.7556, 0.5775], ["O", 0.8926, 0.9504, 0.7274], ["O", 0.7845, 0.7051, 0.857], ["O", 0.9838, 0.3008, 0.9577], ["O", 0.5198, 0.1497, 0.7161], ["O", 0.4087, 0.4177, 0.5947], ["O", 0.889, 0.8831, 0.9798], ["O", 0.2734, 0.8095, 0.4692], ["O", 0.2547, 0.6722, 0.8868], ["O", 0.5056, 0.503, 0.4755], ["O", 0.2019, 0.375, 0.5329], ["O", 0.1265, 0.1259, 0.9876], ["Ga", 0.9932, 0.8148, 0.7314], ["Ga", 0.3712, 0.5294, 0.7492], ["O", 0.5185, 0.927, 0.7975], ["O", 0.6118, 0.6124, 0.9836], ["Ga", 0.878, 0.1621, 0.6395], ["O", 0.855, 0.3309, 0.6336], ["O", 0.1147, 0.4573, 0.8095], ["Ga", 0.6381, 0.1477, 0.9254], ["O", 0.8367, 0.3404, 0.8313], ["Zr", 0.658, 0.8285, 0.8344], ["Ga", 0.378, 0.271, 0.6267], ["Zr", 0.9624, 0.3581, 0.7859], ["O", 0.4417, 0.0124, 0.4688], ["O", 0.4465, 0.2712, 0.5252], ["Ga", 0.2823, 0.2473, 0.513], ["Zr", 0.7046, 0.5299, 0.7623], ["Ga", 0.5589, 0.4691, 0.6275], ["Ga", 0.4872, 0.3142, 0.7169], ["O", 0.2088, 0.598, 0.7473], ["O", 0.5895, 0.6313, 0.5417], ["O", 0.7352, 0.718, 0.475], ["O", 0.1348, 0.6258, 0.4427], ["Ga", 0.0441, 0.4321, 0.5299], ["Ga", 0.3915, 0.8752, 0.8336], ["Zr", 0.2623, 0.9904, 0.4782], ["Ga", 0.8534, 0.3477, 0.9273], ["O", 0.962, 0.6567, 0.9963], ["O", 0.7872, 0.262, 0.4742], ["Ga", 0.237, 0.8903, 0.7469], ["O", 0.4332, 0.6787, 0.7202], ["O", 0.6428, 0.4187, 0.5782], ["Ga", 0.8122, 0.4328, 0.5851], ["Ga", 0.9796, 0.1018, 0.7368], ["O", 0.5418, 0.4475, 0.7485], ["Ga", 0.838, 0.9006, 0.5939], ["O", 0.2209, 0.3513, 0.6306], ["O", 0.3667, 0.563, 0.8084], ["O", 0.3675, 0.6185, 0.5628], ["O", 0.2257, 0.1825, 0.4605], ["O", 0.7622, 0.9819, 0.8338], ["O", 0.0085, 0.1697, 0.6815], ["Ga", 0.9015, 0.4351, 0.6773], ["Zr", 0.8401, 0.1676, 0.5257], ["O", 0.2481, 0.6141, 0.6507], ["Zr", 0.1883, 0.6417, 0.8109], ["O", 0.8864, 0.1781, 0.7787], ["O", 0.2396, 0.5576, 0.9591], ["O", 0.7439, 0.1072, 0.6672], ["Ga", 0.7442, 0.693, 0.5305], ["O", 0.6562, 0.7155, 0.7809], ["O", 0.6244, 0.1269, 0.4381], ["O", 0.7055, 0.8187, 0.5686], ["O", 0.3642, 0.3607, 0.4366], ["O", 0.5263, 0.6358, 0.6334], ["O", 0.8393, 0.4192, 0.7336], ["Zr", 0.4872, 0.4766, 0.5368], ["Ga", 0.7899, 0.5047, 0.8545], ["Zr", 0.2771, 0.837, 0.9233], ["O", 0.1152, 0.219, 0.8354], ["O", 0.1491, 0.8088, 0.7069], ["O", 0.5709, 0.1233, 0.8725], ["O", 0.8784, 0.0699, 0.5887], ["O", 0.0268, 0.7571, 0.7849], ["O", 0.4592, 0.1249, 0.6085], ["Ga", 0.8136, 0.686, 0.6682], ["O", 0.0949, 0.779, 0.9443], ["Ga", 0.9722, 0.65, 0.5875], ["O", 0.9014, 0.4934, 0.899], ["Zr", 0.1727, 0.2882, 0.6894], ["O", 0.8555, 0.5767, 0.5506], ["Ga", 0.1859, 0.1446, 0.7912], ["Zr", 0.4423, 0.0246, 0.6694], ["Ga", 0.4874, 0.0592, 0.7636], ["O", 0.6968, 0.6392, 0.7077], ["O", 0.8822, 0.8775, 0.4401], ["O", 0.4263, 0.7317, 0.9515], ["Ga", 0.4624, 0.1987, 0.8372], ["Ga", 0.4688, 0.4996, 0.8519], ["O", 0.376, 0.3818, 0.9873], ["O", 0.7084, 0.0195, 0.9521], ["O", 0.9569, 0.6733, 0.7014], ["O", 0.325, 0.3743, 0.7236], ["Ga", 0.9198, 0.7015, 0.8237], ["O", 0.1208, 0.0143, 0.7615], ["O", 0.9138, 0.3285, 0.5503], ["O", 0.8706, 0.5632, 0.6323], ["O", 0.2757, 0.8105, 0.7968], ["Ga", 0.3792, 0.5822, 0.9173], ["O", 0.5105, 0.3408, 0.6607]]}, "definitions": "The barrier for holes is the channel's valence edge less the insulator's, and that for electrons is the insulator's conduction edge less the channel's. By our own rule, the glass's valence edge passes over one filled level for every 20 anions, which in oxides usually puts it 0.2 to 0.7 eV under the highest, and with nitrogen can put it further. Its conduction edge passes over up to as many empty levels that are spread over fewer than ten atoms.", "run_times": ["r²SCAN and HSE06 on the channel's crystal in our DFT code (8 atoms): 26 s on 16 vCPUs (Intel Xeon).", "melt, quench and vibrations of the glass with PET-MAD, 6 runs (114 atoms): 2,698 to 2,878 s each on 4 vCPUs (AMD EPYC).", "r²SCAN relaxation of the glass in our DFT code, 6 runs (114 atoms): 90 to 799 s each on 16 vCPUs (AMD EPYC, Intel Xeon).", "levels of the glass in our DFT code, once with HSE06 and twice with dielectric-dependent PBE0, 6 runs (114 atoms): 331 to 737 s each on 16 vCPUs (AMD EPYC, Intel Xeon).", "melt and quench of the insulator on the channel with PET-MAD, 10 runs (226 atoms): 751 to 1,454 s each on 16 vCPUs (AMD EPYC, Intel Xeon).", "r²SCAN relaxation of the stack in our DFT code, 10 runs (226 atoms): 210 to 406 s each on 16 vCPUs (AMD EPYC, Intel Xeon)."]}